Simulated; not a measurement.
{"formula": "ZrNb2Fe9", "space_group": "R-3m", "property": "Bader charges", "method": {"name": "r²SCAN, with Bader's analysis of the density", "program": "our DFT code", "known_error": "In our tests on over 100 crystals, our DFT code's and VASP's mean charges of an element differed by 0.01 e in the median, and by about 0.3 e at most, in perchlorates, where our DFT code's match a calculation with all the electrons."}, "notes": ["Sites are numbered by element in the order of the structure's list, and are given only where an element's atoms differ by 0.05 e or more.", "A Bader charge is not an oxidation state: in a salt it's usually smaller, and in an alloy it also counts how the atoms share the space.", "Our own script averages the atoms' charges, and gives any maximum of the density on a bond between two like atoms of a non-metal or metalloid to those atoms.", "Electrons between the atoms, as in an electride, count as an atom's unless the density has a maximum there.", "The remaining notes are on the crystal's structure and ground state.", "r²SCAN puts the magnetic metals Cr, Fe and Co too low in energy beside many of their compounds, so one that has been made can seem unstable, most of all where that element is among its competing phases.", "r²SCAN can give a metal moments that are too large, or that the real one lacks, and can choose the wrong order."], "values": {"mean_charges_e": {"Zr": 1.62, "Nb": 0.9, "Fe": -0.38}, "charges_of_unlike_sites_e": {"Fe1": -0.42, "Fe2": -0.36, "Fe3": -0.38}, "mean_basin_volumes_Å3": {"Zr": 14.1, "Nb": 15.2, "Fe": 13.2}}, "structure": {"cell": {"a": 4.892, "c": 23.668}, "sites": [["Zr", "3a", 0, 0, 0], ["Nb", "6c", 0, 0, 0.1429], ["Fe", "3b", 0, 0, 0.5], ["Fe", "6c", 0, 0, 0.333], ["Fe", "18h", 0.1657, 0.8343, 0.2484]], "relaxed_in": "r²SCAN", "starting_structure": "a calculated one from the Alexandria database"}, "ground_state": {"method": "r²SCAN", "program": "our DFT code", "energy_above_hull_meV_per_atom": 31, "magnetic_order": "ferrimagnetic"}, "run_times": {"this_property": ["Our DFT code, r²SCAN single point with Bader charges (12 atoms, 784 k-points, spin-polarised): 42 s on 16 vCPUs (AMD EPYC)."]}}